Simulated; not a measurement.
{"formula": "Mg5Zn2In4", "space_group": "Pbam", "property": "electric field gradients and quadrupole couplings", "method": {"name": "r²SCAN", "program": "dft", "known_error": "In our tests on 74 crystals, 83 quadrupole couplings of various elements lay typically 10% from the measured ones, and within 25% four times in five, though small ones can be far off."}, "notes": ["The gradients are for atoms at rest. Vzz is the tensor's principal value of largest size. A coupling is the size of eQVzz/h, for the isotope's tabulated quadrupole moment Q (Stone, IAEA, INDC(NDS)-0833, 2021). A site's number counts its element's sites in the structure's order.", "Spin–orbit coupling is left out, which can move the gradients at and beside In. In our tests it moved some heavy elements' by next to nothing, and Bi's in Bi₂Se₃ by over half."], "caution": "Some of these results are doubtful; see the notes after them.", "structure": {"cell": {"a": 8.198, "b": 17.15, "c": 3.305}, "sites": [["Mg", "2a", 0, 0, 0], ["Mg", "4g", 0.1308, 0.4214, 0], ["Mg", "4g", 0.2249, 0.226, 0], ["Zn", "4h", 0.0044, 0.3049, 0.5], ["In", "4h", 0.0763, 0.8525, 0.5], ["In", "4h", 0.209, 0.5693, 0.5]], "relaxed_in": "r²SCAN", "starting_structure": "a calculated one from the Alexandria database"}, "values": {"sites": {"Mg1": {"Vzz_1e21_V_per_m2": 0.21, "asymmetry": 0.12, "isotope": "25Mg", "quadrupole_coupling_size_MHz": 1.01, "highest_NQR_line_MHz": 0.303}, "Mg2": {"Vzz_1e21_V_per_m2": 0.71, "asymmetry": 0.85, "isotope": "25Mg", "quadrupole_coupling_size_MHz": 3.4, "highest_NQR_line_MHz": 0.922}, "Mg3": {"Vzz_1e21_V_per_m2": 1.01, "asymmetry": 0.29, "isotope": "25Mg", "quadrupole_coupling_size_MHz": 4.84, "highest_NQR_line_MHz": 1.43}, "Zn": {"Vzz_1e21_V_per_m2": -1.95, "asymmetry": 0.93, "isotope": "67Zn", "quadrupole_coupling_size_MHz": 5.76, "highest_NQR_line_MHz": 1.54}, "In1": {"Vzz_1e21_V_per_m2": -7.11, "asymmetry": 0.24, "Vzz_axis": "towards a neighbouring Zn", "isotope": "115In", "quadrupole_coupling_size_MHz": 133, "highest_NQR_line_MHz": 22.0}, "In2": {"Vzz_1e21_V_per_m2": -6.27, "asymmetry": 0.49, "Vzz_axis": "towards a neighbouring Zn", "isotope": "115In", "quadrupole_coupling_size_MHz": 117, "highest_NQR_line_MHz": 19.1}}}, "ground_state": {"method": "r²SCAN", "program": "dft", "energy_above_hull_meV_per_atom": 45, "magnetic_order": "none"}, "notes_on_the_results": {"notes": ["By Löwdin's projections, In1's p orbital along the axis of Vzz holds 1.13 electrons, and the two across it 0.92 each on average; In2's p orbital along the axis of Vzz holds 1.14 electrons, and the two across it 0.91 each on average. These counts move charge from anions to cations, so they compare only between sites with like neighbours, and to about 0.03 electron. In our tests such counts followed large changes of a gradient, but not always those of about 10%.", "At Mg1, Mg2, Mg3 and Zn, a coarser mesh of k-points may change the gradient by up to a quarter, or by 0.04 × 10²¹ V/m² where it is small.", "Where the asymmetry is near 1, Vzz's sign and axis say little."]}, "run_times": {"this_property": ["r²SCAN single point with electric field gradients, 2 runs (22 atoms): 20 s (192 k-points) and 40 s (432 k-points) on 16 vCPUs.", "r²SCAN single point (22 atoms, 192 k-points): 62 s on 16 vCPUs (Intel Xeon).", "Together these used 33 vCPU-minutes."]}}